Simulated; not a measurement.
{"formula": "BaSrCaFeO6", "space_group": "F-43m", "property": "relaxed structure and formation energy", "method": {"name": "r²SCAN+U (U = 2.5 eV on Fe)", "program": "dft", "known_error": "On oxides and halides with a U in our tests, it missed measured formation enthalpies by 0.03 eV per atom and volumes by 1% on average. Its competing phases and elements may have used one too. Put on one zero, their energies agreed within 0.13 meV per atom in nine of ten, but about one magnetic run in fifty ended in another state."}, "notes": ["A learned potential took the relaxation's first steps, and DFT finished it. No distortion of lower symmetry was looked for, except any that an order of spins or orbitals brings, so the crystal may be unstable against one.", "The hull is built from a list of measured and predicted phases of these elements, in the same method. Most of those were relaxed by a learned potential and then loosely by DFT, which in a few left the potential's cell as it was.", "The energies of the metals with a U, and of O₂, F₂ and Cl₂, each have a shift that is fitted to measured formation enthalpies.", "The states at the Fermi level are averaged over about 0.1 eV.", "Our list of phases has no other structure of this formula, so none was compared.", "The relaxed crystal is itself among the listed phases, one from the Materials Project.", "r²SCAN+U can choose the wrong magnetic order, or give one to a crystal that really has none."], "caution": "Some of these results are doubtful; see the notes after them.", "structure": {"cell": {"a": 8.15}, "sites": [["Ba", "4a", 0, 0, 0], ["Sr", "4b", 0.5, 0.5, 0.5], ["Ca", "4c", 0.25, 0.25, 0.25], ["Fe", "4d", 0.75, 0.75, 0.75], ["O", "24g", 0.5243, 0.25, 0.25]], "relaxed_in": "r²SCAN+U (U = 2.5 eV on Fe)", "before_relaxation": {"source": "a calculated one from the Materials Project", "space_group": "F-43m", "cell": {"a": 8.269}, "sites": [["Ba", "4a", 0, 0, 0], ["Sr", "4b", 0.5, 0.5, 0.5], ["Ca", "4c", 0.25, 0.25, 0.25], ["Fe", "4d", 0.75, 0.75, 0.75], ["O", "24g", 0.5222, 0.25, 0.25]]}}, "values": {"formation_energy_eV_per_atom": -2.342, "energy_above_hull_meV_per_atom": 98, "band_gap_eV": 0.0, "states_at_fermi_level_per_eV_per_atom": 0.39, "unenhanced_sommerfeld_coefficient_mJ_per_K2_per_mol_of_atoms": 0.91, "density_g_per_cm3": 5.11, "volume_Å3_per_atom": 13.53, "magnetic_order": "ferromagnetic", "kind_of_order_is_decided_in_this_method": true, "net_moment_μB_per_formula_unit": 4.0, "dimensions_of_bonding": 3, "is_polar": false, "nearest_neighbours_Å": {"Fe–O": 1.84, "Ca–O": 2.24, "Ba–O": 2.89, "Sr–O": 2.89}, "neighbours": {"Ba": "12 O at 2.89 Å [BaO₁₂ cuboctahedron]", "Sr": "12 O at 2.89 Å [SrO₁₂ cuboctahedron]", "Ca": "6 O at 2.24 Å [CaO₆ octahedron]", "Fe": "6 O at 1.84 Å [FeO₆ octahedron]", "O": "1 Fe at 1.84 Å, 1 Ca at 2.24 Å, 2 Sr at 2.89 Å and 2 Ba at 2.89 Å"}, "shortest_distances_of_other_pairs_Å": {"Ba–Ca": 3.53, "Ba–Fe": 3.53, "Sr–Ca": 3.53, "Sr–Fe": 3.53}, "lowest_mixture_of_other_formulas": [{"formula": "Ba3CaFe2O9", "space_group": "P6_3/mmc", "share_of_atoms": 0.5, "formation_energy_eV_per_atom": -2.374, "structure_is_by_analogy": true}, {"formula": "Sr4Fe3O10", "space_group": "I4/mmm", "share_of_atoms": 0.189, "formation_energy_eV_per_atom": -2.356, "structure_is_from": "Alexandria"}, {"formula": "SrO2", "space_group": "C2/c", "share_of_atoms": 0.167, "formation_energy_eV_per_atom": -2.196, "structure_is_from": "OQMD"}, {"formula": "CaO", "space_group": "Fm-3m", "share_of_atoms": 0.111, "formation_energy_eV_per_atom": -3.293, "structure_is_from": "the Materials Project"}, {"formula": "CaO2", "space_group": "C2/c", "share_of_atoms": 0.033, "formation_energy_eV_per_atom": -2.259, "structure_is_from": "OQMD"}], "energy_above_that_mixture_meV_per_atom": 98}, "notes_on_the_results": {"notes": ["Through its 12 O, Ba shares faces with 6 Sr, 4 Ca and 4 Fe, and corners with 12 Ba. Through its 12 O, Sr shares faces with 6 Ba, 4 Ca and 4 Fe, and corners with 12 Sr. Through its 6 O, Ca shares faces with 4 Ba and 4 Sr, and corners with 6 Fe. Through its 6 O, Fe shares faces with 4 Ba and 4 Sr, and corners with 6 Ca.", "The formation energy is relative to bcc Ba, fcc Sr (ferromagnetic in r²SCAN, unlike the real metal; the moments lower that metal by about 8 meV per Sr atom), fcc Ca, Fe's fitted energy and O₂'s fitted energy.", "The SrO₂ in the mixture lies 9 meV per atom below a measured form, which is in space group I4/mmm (COD 1010114).", "The Fe ions lie on a symmetry axis and, by a rough count from the net moment, may have their d level partly filled. Uniform strains that split it led to no clearly lower state, but no run started from a Jahn–Teller distortion that alternates from ion to ion. So r²SCAN+U could have missed a gap that needs such a distortion, or an order of the orbitals or charges.", "Occupations of the d shells' natural orbitals, out of 1 for each spin, with U = 2.5 eV on Fe: Fe, majority 0.99 × 3, 0.64 × 2 and minority 0.45 × 2, 0.23 × 3.", "The electrons with a U may settle in several states, and this is the lowest that a search found in this cell.", "The crystal comes out as a metal with its U, which suits insulators: a U favours moments, and an order of charges or orbitals that would open a gap can be missed."]}, "run_times": {"relaxation_and_ground_state": ["The learned potential PET-OMat, first guess at the structure, which DFT may not use (10 atoms): 9 s on 4 vCPUs (Intel Xeon).", "r²SCAN+U single point, 26 runs (spin-polarised): from 10 s (10 atoms, 4×4×4 k-mesh, light settings) to 66 s (20 atoms, 108 k-points, light settings) on 4 vCPUs (AMD EPYC), summing to 10 min.", "r²SCAN+U single point, 4 runs (spin-polarised): from 14 s (20 atoms, 108 k-points, light settings) to 71 s (40 atoms, 256 k-points) on 16 vCPUs (AMD EPYC), summing to 2.5 min.", "r²SCAN+U search for the lowest filling of the orbitals, 2 runs (10 atoms, 16 k-points, spin-polarised, light settings): 6 to 13 s each on 4 vCPUs (AMD EPYC).", "r²SCAN+U relaxation, 3 runs (spin-polarised): from 15 s (10 atoms, 7×7×7 k-mesh, 4 steps) to 81 s (40 atoms, 100 k-points, 5 steps) on 16 vCPUs (AMD EPYC), summing to 2.1 min.", "r²SCAN+U single point (10 atoms, 6×6×6 k-mesh, light settings): 13 s on 4 vCPUs (AMD EPYC).", "r²SCAN+U single point with band energies (10 atoms, 1,024 k-points, bands at 72 k-points, spin-polarised): 22 s on 16 vCPUs (Intel Xeon).", "r²SCAN+U single point with band energies (10 atoms, 1,024 k-points, bands at 5 k-points, spin-polarised): 35 s on 4 vCPUs (AMD EPYC).", "Together these used 2.1 vCPU-hours."]}}